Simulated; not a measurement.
{"formula": "Nb6RhSb", "space_group": "Pm-3", "property": "Mössbauer parameters", "of": {"nucleus": "121Sb"}, "method": {"name": "r²SCAN", "program": "dft", "known_error": "In our tests its isomer shifts missed 16 measured ones by 0.5 mm/s on average, and its quadrupole couplings missed 83 measured ones of various elements, three of them Sb's, by 10% in the median."}, "notes": ["The parameters are for atoms at rest. Velocities are for the γ ray of 37.13 keV.", "The hyperfine field rests on the calculated magnetic order, leaves out its orbital and dipolar parts, and isn't given as a value. At Sb in Pd₂MnSb it was 15% too large (Phys. Rev. C 13, OSTI 7362589).", "The isomer shift is against InSb, from the density at the nucleus by a straight line that is fitted to the measured shifts of 16 sites. In our tests that line put InSb itself at +0.47 mm/s, and not at zero. How well it ranks similar crystals hasn't been tested.", "The values leave out spin–orbit coupling."], "caution": "The crystal's structure or ground state is in some doubt; see the notes after the results.", "structure": {"cell": {"a": 5.217}, "sites": [["Nb", "6f", 0.2444, 0, 0.5], ["Rh", "1a", 0, 0, 0], ["Sb", "1b", 0.5, 0.5, 0.5]], "relaxed_in": "r²SCAN", "starting_structure": "a calculated one from the Open Quantum Materials Database"}, "values": {"sites": {"Sb": {"isomer_shift_mm_per_s": 3.04, "quadrupole_coupling_mm_per_s": 0, "contact_hyperfine_field_T": null}}}, "ground_state": {"method": "r²SCAN", "program": "dft", "energy_above_hull_meV_per_atom": 93, "magnetic_order": "ferromagnetic"}, "notes_on_the_results": {"notes": ["At Sb the calculation gives a contact hyperfine field of −2.3 T, counted as positive along the crystal's net spin moment.", "By Löwdin's projections, Sb's valence shell holds 1.35 s and 3.45 p electrons. These counts move charge from anions to cations, so they compare only between sites with like neighbours, and to about 0.03 electron. In a few test crystals an s electron was worth about −19 mm/s of shift, and a p electron +1.", "The remaining notes are on the crystal's structure and ground state.", "DFT often gives a metal weak moments that the real one lacks, so this one's may not be real."]}, "run_times": {"this_property": ["r²SCAN single point with electric field gradients, 2 runs (8 atoms, spin-polarised): 25 s (1,372 k-points) and 37 s (2,662 k-points) on 16 vCPUs (AMD EPYC).", "r²SCAN single point (8 atoms, 686 k-points, spin-polarised): 43 s on 4 vCPUs (AMD EPYC).", "Together these used 19 vCPU-minutes."]}}